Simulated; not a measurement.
{"formula": "LiNbFeGe", "space_group": "F-43m", "property": "Mössbauer parameters", "of": {"nucleus": "57Fe"}, "method": {"name": "r²SCAN", "program": "dft", "known_error": "In our tests its isomer shifts missed 37 measured ones by 0.07 mm/s on average, and its splittings were typically a quarter off, but far more in FeSi, FeP and FeSe and where d orbitals are nearly degenerate."}, "notes": ["The parameters are for atoms at rest. Velocities are for the γ ray of 14.41 keV.", "The isomer shift is against α-iron, at room temperature, from the density at the nucleus by a straight line that is fitted to the measured shifts of 37 sites.", "The remaining notes are on the crystal's structure and ground state.", "r²SCAN puts the magnetic metals Cr, Fe and Co too low in energy beside many of their compounds, so one that has been made can seem unstable, most of all where that element is among its competing phases.", "In an intermetallic compound, boride, carbide or silicide of a transition metal, the gap in r²SCAN can be too wide as well as too narrow."], "values": {"sites": {"Fe": {"isomer_shift_mm_per_s": 0.03, "quadrupole_splitting_mm_per_s": 0}}}, "structure": {"cell": {"a": 5.865}, "sites": [["Li", "4a", 0, 0, 0], ["Nb", "4c", 0.25, 0.25, 0.25], ["Fe", "4b", 0.5, 0.5, 0.5], ["Ge", "4d", 0.75, 0.75, 0.75]], "relaxed_in": "r²SCAN", "starting_structure": "a calculated one from the Open Quantum Materials Database"}, "ground_state": {"method": "r²SCAN", "program": "dft", "energy_above_hull_meV_per_atom": 132, "magnetic_order": "none"}, "notes_on_the_results": {"notes": ["By Löwdin's projections, Fe's d orbitals hold 7.06 electrons. These counts move charge from anions to cations, so they compare only between sites with like neighbours, and to about 0.03 electron."]}, "run_times": {"this_property": ["r²SCAN single point with electric field gradients (4 atoms, 9×9×9 k-mesh): 5 s on 4 vCPUs (Intel Xeon).", "r²SCAN single point (4 atoms, 9×9×9 k-mesh): 4 s on 4 vCPUs (Intel Xeon).", "Together these used 36 vCPU-seconds."]}}